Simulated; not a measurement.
{"material": "amorphous SiO₂/largely crystalline HfO₂ with an oxide layer of 75% Nb and 25% Ge", "family": "dipole layers between amorphous silica and largely crystalline hafnia", "design": {"dopant": "Ge", "codopant": "Nb", "share": 75}, "added_cations_1e14_per_cm2": {"Ge": 1.81, "Nb": 5.44}, "method": "Learned potentials made this structure. NEP89 quenched the two films, and PET-MAD relaxed them, and then, with every mass set to 25 u, melted the middle of the stack at 5000 K, held it at 3200 K for 4.5 ps, cooled it to 1400 K in 9 ps and then to 100 K, and relaxed it. r²SCAN at 500 eV (PAW, Γ point, dipole correction) then relaxed it for up to 12 steps, towards 0.12 eV/Å. Atoms tagged 0 stayed where the potentials put them, and those tagged 2 moved as one body. The undoped stacks' and crystalline oxides' values were calculated beforehand in the DFT code, with the same PAW files. A threshold shift is the vacuum step of a blank, which is the same stack with a layer of HfO₂, less this stack's.", "check_against_measurements": "This method missed its check: for six elements, differences between mean shifts were 0.32 V off, where 0.25 was allowed and predicting no change gives 0.44. That supports a large change's direction, and not its size. The other quantities are unchecked. No measured shift was compared for Ge. No measured shift was compared for Nb.", "limits": "There is no silicon channel, gate metal or fixed charge, and the layer was put at the interface by hand. The potentials have no explicit long-range electrostatics. PET-MAD's energies favour large dipoles more than r²SCAN's do, so it probably exaggerates differences between layers. The slab's free faces can set its gap. The melt's height is fixed by an assumed volume for each oxide, which the added thickness mostly repeats.", "note": "This is one small glass. Its step scatters from glass to glass by 0.6 to 1.2 V, depending on the layer, so only the mean of many is a prediction. A state's shares are as the DFT code divides it among the atoms, and another division would give other shares.", "zero_of_the_shifts": "The blank only adds HfO₂ to HfO₂, which should shift nothing, yet its vacuum step lies 0.26 ± 0.05 V from that of the stack with no layer, for an unknown cause. So the zero of these shifts is unsure by about that much, and those from the blank were mostly more negative than the measured ones. This layer's mean shift is negative from the blank and positive from the stack with no layer, so the calculation doesn't show which way it moves a threshold.", "threshold_shift_of_all_cells_V": {"mean": -0.16, "standard_error": 0.061, "cells": 126, "mean_from_the_stack_with_no_layer": 0.1}, "r2SCAN": {"vacuum_step_hafnia_less_silica_eV": -1.74, "slab_gap_eV": 3.467, "highest_filled_state_shares": {"O": 0.95, "Si": 0.0, "Hf": 0.04, "Nb": 0.01, "Ge": 0.0}, "lowest_empty_state_shares": {"O": 0.32, "Si": 0.0, "Hf": 0.06, "Nb": 0.62, "Ge": 0.0}, "threshold_shift_V": 0.966, "largest_force_left_eV_per_angstrom": 0.11, "dopants": {"Ge": {"effective_coordination_number": 3.93, "oxygen_bond_angstrom": 1.759, "share_of_its_oxygens_on_Si": 0.38, "share_of_its_oxygens_on_Hf": 0.5}, "Nb": {"effective_coordination_number": 5.04, "oxygen_bond_angstrom": 1.934, "share_of_its_oxygens_on_Si": 0.07, "share_of_its_oxygens_on_Hf": 0.83}}, "Si_O_Si_bridges": 45, "oxygens_on_one_Si": 6, "O_O_bonds": 0}, "structure_from_the_learned_potentials": {"cell_angstrom": [10.5, 10.5, 30.0], "elements": "O O O O O O Si O O O O Si O Si O O O O O O Si Si O O O Si O O Si Si O O Si O O O Si Si O O O Si O Si O Si O O O O O Si Si Si O O Si Si O Si O Si O Si O O O Si O O O Si O O O Hf O O O Hf Hf Hf O O O Hf Hf O O O O O O O O O O O Hf O O Hf O Hf O Hf O O Hf Hf O O Hf O O Hf Hf Hf O O O O O Hf Hf Hf O O O O O O Hf O O O Hf Hf O O Hf Hf O O O O O Nb O Nb Nb O Ge O O O Nb O Nb O O Nb O Ge O O O O O O O", "tags": "100011010110110101000100011010111101001101001011100110001101101100100010121122221211212212122221111112212112212121122112222121111212211211122212111111111111111111111111111", "positions_angstrom": [[0.243, 5.085, 13.129], [0.661, 9.747, 8.383], [6.392, 0.08, 6.118], [7.056, 6.276, 8.008], [9.643, 0.355, 14.865], [6.647, 4.458, 9.949], [3.548, 4.322, 8.63], [1.233, 1.957, 12.756], [1.014, 5.761, 5.76], [1.753, 9.215, 10.879], [8.138, 1.929, 16.751], [2.032, 4.522, 6.059], [6.863, 9.694, 17.801], [6.558, 9.35, 10.164], [0.21, 8.219, 6.265], [8.553, 2.065, 9.629], [8.786, 9.761, 7.108], [3.633, 5.393, 9.792], [6.623, 9.384, 8.532], [3.448, 2.837, 9.277], [7.683, 5.137, 8.939], [4.679, 8.148, 12.111], [4.848, 4.446, 7.66], [6.923, 8.059, 6.182], [3.56, 4.6, 5.407], [10.164, 6.598, 9.747], [4.908, 4.056, 11.74], [0.083, 6.417, 8.171], [1.565, 10.248, 9.659], [8.781, 2.547, 8.132], [4.183, 6.625, 11.894], [2.465, 4.509, 12.007], [1.895, 8.912, 12.48], [3.48, 8.956, 12.812], [0.452, 0.403, 6.004], [0.162, 3.473, 11.008], [10.4, 6.648, 6.561], [6.131, 1.59, 6.685], [0.833, 5.888, 10.58], [9.149, 7.041, 12.878], [1.228, 3.154, 5.61], [0.909, 4.729, 11.701], [7.602, 1.926, 7.244], [0.953, 1.858, 6.571], [9.9, 8.032, 10.539], [5.069, 4.354, 6.054], [8.77, 5.813, 9.936], [5.095, 8.95, 10.757], [7.024, 0.296, 10.761], [2.431, 1.623, 7.18], [10.278, 2.245, 7.625], [0.275, 1.931, 11.447], [7.966, 1.574, 11.047], [3.51, 1.493, 8.373], [5.62, 2.829, 5.733], [5.017, 1.381, 7.839], [8.787, 8.167, 11.767], [6.494, 4.187, 11.553], [8.871, 6.285, 6.075], [3.787, 5.15, 11.387], [0.854, 1.081, 10.223], [7.275, 6.494, 6.416], [7.171, 2.744, 11.826], [0.086, 6.635, 13.567], [2.263, 4.556, 7.671], [8.531, 4.134, 8.0], [7.464, 8.187, 10.835], [10.399, 9.663, 6.937], [6.222, 5.468, 5.661], [3.064, 0.186, 9.182], [1.278, 7.463, 12.827], [7.186, 9.444, 6.997], [5.906, 7.942, 13.184], [4.069, 10.172, 24.581], [4.074, 1.759, 20.854], [9.467, 7.7, 20.238], [9.306, 2.526, 22.579], [7.566, 7.732, 24.535], [7.571, 10.175, 24.583], [5.817, 3.773, 24.163], [5.875, 2.546, 20.439], [7.568, 1.115, 23.058], [10.462, 2.765, 15.076], [0.604, 1.336, 20.952], [4.067, 2.479, 24.53], [0.466, 0.05, 19.263], [4.072, 6.36, 23.057], [9.318, 10.496, 22.769], [9.245, 4.998, 19.634], [4.066, 4.923, 24.589], [8.737, 8.571, 15.932], [2.312, 2.519, 22.578], [0.572, 4.919, 24.593], [9.314, 7.773, 22.578], [5.82, 10.496, 22.766], [6.314, 1.476, 18.752], [1.94, 1.431, 18.654], [4.078, 6.566, 20.878], [2.253, 2.478, 20.299], [7.2, 9.321, 20.527], [5.418, 4.415, 19.738], [5.821, 9.025, 24.155], [5.814, 2.523, 22.575], [7.174, 7.843, 17.073], [7.567, 4.924, 24.593], [9.383, 2.953, 20.555], [2.51, 6.694, 18.849], [0.562, 2.477, 24.534], [9.316, 3.774, 24.168], [5.629, 8.035, 20.559], [5.82, 5.244, 22.773], [0.119, 7.202, 18.353], [7.568, 6.363, 23.063], [0.534, 9.045, 20.681], [4.414, 0.051, 16.981], [2.322, 9.022, 24.156], [0.572, 6.357, 23.061], [5.965, 4.442, 15.96], [2.175, 1.023, 15.624], [2.328, 7.768, 22.571], [7.561, 2.481, 24.536], [4.076, 7.73, 24.529], [9.32, 5.247, 22.781], [2.378, 8.09, 20.422], [4.068, 1.11, 23.056], [0.782, 5.287, 19.015], [0.603, 6.535, 20.83], [7.515, 1.328, 20.973], [9.213, 9.428, 19.058], [0.577, 7.728, 24.528], [10.405, 4.271, 17.489], [2.32, 5.241, 22.771], [9.319, 9.026, 24.161], [0.678, 3.815, 20.493], [8.186, 7.049, 18.52], [0.57, 10.168, 24.586], [0.266, 8.202, 16.648], [6.232, 0.949, 16.597], [4.46, 5.22, 17.148], [2.316, 10.493, 22.767], [0.567, 1.109, 23.06], [2.318, 3.773, 24.163], [2.245, 8.659, 16.286], [5.821, 7.772, 22.571], [2.724, 4.19, 19.194], [5.699, 6.954, 18.761], [7.05, 5.41, 12.48], [7.727, 0.157, 19.343], [7.186, 4.641, 17.701], [7.36, 5.335, 19.391], [9.188, 3.378, 16.264], [7.951, 4.281, 15.252], [6.206, 6.317, 13.767], [0.424, 10.157, 17.229], [8.574, 9.421, 12.82], [4.081, 9.153, 20.654], [0.798, 1.117, 14.4], [9.331, 1.315, 11.894], [4.061, 5.576, 18.872], [7.525, 3.808, 20.687], [6.835, 10.328, 15.032], [2.6, 10.278, 17.108], [6.698, 6.706, 15.494], [8.379, 9.732, 14.541], [1.155, 9.956, 13.441], [5.432, 2.596, 15.975], [7.53, 6.694, 20.928], [5.082, 5.126, 14.319], [2.263, 9.457, 18.883], [0.163, 6.885, 15.144], [9.28, 1.465, 19.177]]}, "structure_after_r2SCAN": {"cell_angstrom": [10.5, 10.5, 30.0], "elements": "O O O O O O Si O O O O Si O Si O O O O O O Si Si O O O Si O O Si Si O O Si O O O Si Si O O O Si O Si O Si O O O O O Si Si Si O O Si Si O Si O Si O Si O O O Si O O O Si O O O Hf O O O Hf Hf Hf O O O Hf Hf O O O O O O O O O O O Hf O O Hf O Hf O Hf O O Hf Hf O O Hf O O Hf Hf Hf O O O O O Hf Hf Hf O O O O O O Hf O O O Hf Hf O O Hf Hf O O O O O Nb O Nb Nb O Ge O O O Nb O Nb O O Nb O Ge O O O O O O O", "tags": "100011010110110101000100011010111101001101001011100110001101101100100010121122221211212212122221111112212112212121122112222121111212211211122212111111111111111111111111111", "positions_angstrom": [[0.183, 4.973, 13.02], [0.661, 9.747, 8.383], [6.392, 0.08, 6.118], [7.056, 6.276, 8.008], [9.638, 0.156, 14.872], [6.642, 4.414, 9.907], [3.548, 4.322, 8.63], [1.233, 1.934, 12.761], [1.014, 5.761, 5.76], [1.828, 9.053, 10.789], [8.039, 1.733, 16.609], [2.032, 4.522, 6.059], [6.859, 9.521, 17.618], [6.562, 9.319, 10.159], [0.21, 8.219, 6.265], [8.571, 2.034, 9.626], [8.786, 9.761, 7.108], [3.624, 5.404, 9.782], [6.623, 9.384, 8.532], [3.448, 2.837, 9.277], [7.683, 5.137, 8.939], [4.68, 8.113, 12.11], [4.848, 4.446, 7.66], [6.923, 8.059, 6.182], [3.56, 4.6, 5.407], [10.165, 6.57, 9.736], [4.891, 3.995, 11.674], [0.083, 6.417, 8.171], [1.593, 10.172, 9.65], [8.781, 2.547, 8.132], [4.213, 6.579, 11.886], [2.467, 4.49, 11.994], [1.882, 8.807, 12.406], [3.452, 8.877, 12.811], [0.452, 0.403, 6.004], [0.238, 3.388, 10.896], [10.4, 6.648, 6.561], [6.131, 1.59, 6.685], [0.842, 5.842, 10.536], [9.126, 6.964, 12.824], [1.228, 3.154, 5.61], [0.92, 4.657, 11.621], [7.602, 1.926, 7.244], [0.953, 1.858, 6.571], [9.911, 8.006, 10.518], [5.069, 4.354, 6.054], [8.769, 5.791, 9.948], [5.103, 8.936, 10.774], [7.063, 0.243, 10.77], [2.431, 1.623, 7.18], [10.278, 2.245, 7.625], [0.291, 1.876, 11.446], [7.98, 1.541, 11.039], [3.51, 1.493, 8.373], [5.62, 2.829, 5.733], [5.017, 1.381, 7.839], [8.775, 8.102, 11.719], [6.476, 4.126, 11.499], [8.871, 6.285, 6.075], [3.788, 5.118, 11.367], [0.844, 0.937, 10.29], [7.275, 6.494, 6.416], [7.151, 2.694, 11.804], [0.058, 6.514, 13.482], [2.263, 4.556, 7.671], [8.531, 4.134, 8.0], [7.457, 8.122, 10.783], [10.399, 9.663, 6.937], [6.222, 5.468, 5.661], [3.064, 0.186, 9.182], [1.265, 7.364, 12.791], [7.186, 9.444, 6.997], [5.903, 7.878, 13.181], [4.033, 9.894, 24.445], [4.044, 1.505, 20.717], [9.454, 7.351, 20.102], [9.269, 2.247, 22.443], [7.529, 7.454, 24.399], [7.535, 9.896, 24.447], [5.78, 3.495, 24.027], [5.839, 2.304, 20.311], [7.532, 0.836, 22.922], [10.358, 2.618, 14.99], [0.566, 1.057, 20.828], [4.03, 2.201, 24.394], [0.403, -0.259, 19.192], [4.035, 6.081, 22.921], [9.282, 10.217, 22.633], [9.216, 4.825, 19.561], [4.029, 4.644, 24.453], [8.693, 8.364, 15.83], [2.275, 2.241, 22.442], [0.535, 4.641, 24.457], [9.277, 7.495, 22.442], [5.784, 10.218, 22.63], [6.261, 1.284, 18.605], [1.906, 1.124, 18.537], [4.03, 6.26, 20.73], [2.217, 2.192, 20.164], [6.956, 9.188, 20.356], [5.408, 4.163, 19.59], [5.784, 8.746, 24.019], [5.778, 2.244, 22.439], [7.113, 7.64, 16.973], [7.53, 4.646, 24.457], [9.328, 2.688, 20.421], [2.468, 6.403, 18.68], [0.525, 2.199, 24.398], [9.279, 3.496, 24.032], [5.564, 7.764, 20.429], [5.784, 4.965, 22.637], [0.091, 6.951, 18.271], [7.532, 6.084, 22.927], [0.489, 8.73, 20.596], [4.342, -0.154, 16.911], [2.286, 8.743, 24.02], [0.536, 6.078, 22.924], [5.896, 4.221, 15.779], [2.078, 0.848, 15.584], [2.291, 7.49, 22.435], [7.524, 2.203, 24.4], [4.039, 7.452, 24.393], [9.283, 4.969, 22.645], [2.314, 7.786, 20.288], [4.032, 0.832, 22.92], [0.753, 4.999, 18.874], [0.621, 6.229, 20.713], [7.499, 1.113, 20.837], [9.122, 9.143, 19.065], [0.54, 7.449, 24.391], [10.308, 4.043, 17.389], [2.283, 4.963, 22.634], [9.283, 8.748, 24.025], [0.631, 3.518, 20.318], [8.152, 6.798, 18.355], [0.533, 9.89, 24.45], [0.231, 7.975, 16.569], [6.136, 0.775, 16.458], [4.427, 4.958, 17.019], [2.28, 10.215, 22.631], [0.531, 0.831, 22.924], [2.281, 3.495, 24.027], [2.171, 8.474, 16.163], [5.784, 7.494, 22.435], [2.712, 3.893, 19.07], [5.664, 6.701, 18.615], [7.025, 5.354, 12.419], [7.662, -0.067, 19.191], [7.2, 4.376, 17.532], [7.32, 5.09, 19.224], [9.051, 3.208, 16.147], [7.85, 4.067, 15.053], [6.154, 6.219, 13.694], [0.326, 9.897, 17.179], [8.576, 9.352, 12.763], [3.999, 8.853, 20.56], [0.732, 0.991, 14.334], [9.331, 1.323, 11.925], [4.021, 5.306, 18.74], [7.496, 3.572, 20.53], [6.79, 10.171, 14.915], [2.527, 10.084, 17.027], [6.665, 6.51, 15.413], [8.351, 9.579, 14.489], [1.088, 9.889, 13.276], [5.329, 2.389, 15.77], [7.474, 6.472, 20.776], [5.01, 5.02, 14.205], [2.182, 9.158, 18.775], [0.128, 6.674, 15.067], [9.239, 1.211, 19.033]]}, "run_times": ["melt and quench of 2 cells with the learned potential PET-MAD, 64 runs (171 atoms): 3,231 to 6,951 s each on 4 vCPUs (AMD EPYC).", "r²SCAN relaxation, 127 runs (171 atoms): 97 to 907 s each on 16 vCPUs (AMD EPYC, Intel Xeon).", "HSE06 single point, 4 runs (171 atoms): 388 to 1,281 s each on 16 vCPUs (AMD EPYC, Intel Xeon)."]}